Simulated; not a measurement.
{"formula": "Sr2ZnSbP", "space_group": "P2_1/m", "property": "point defect", "of": {"defect": "La on Sr's site", "site": ["Sr", "2e", 0.2263, 0.25, 0.9698]}, "method": {"name": "HSE06 supercell at one k-point, with the atoms held where r²SCAN+rVV10 left them after a search in PBEsol, and corrected for its size", "program": "VASP 6.6.1, with our DFT code for the band gap and the permittivities, and pydefect 0.10.1 for the correction"}, "notes": ["Charges from +1 to −1 were calculated, in a supercell of 50 atoms whose images lie 11.1 Å apart. There, at one mean-value k-point, away from Γ, VASP relaxed eleven defect structures with PBEsol, and then, with r²SCAN+rVV10, the best at each charge that the defect held. A relaxation stops, often at its first step in the second functional, once it is predicted to gain under 4 meV more in the first or 8 meV in the second, and that gain is counted. One that runs out of steps may have up to 50 meV left. The size correction (after Kumagai and Oba) uses a static permittivity of 12.8 to 18.1 by axis. Of two sites it is on the one that is lowest at a charge of +1, by 0.24 eV in PBEsol. Its other charges were started only there, and on another site its levels may differ.", "Only the nearest neighbours are listed, so longer bonds may be left out.", "The remaining notes are on the crystal's structure and ground state.", "Without spin–orbit coupling, a narrow gap in r²SCAN+rVV10 of a compound of Sb, Te, Hg or Tl can be too wide as well as too narrow."], "caution": "Some of these results are doubtful; see the notes after them.", "values": {"host_band_gap_eV": 0.99, "stable_charges": [1, 0], "transition_levels": [{"charges": "+1/0", "above_valence_band_eV": null, "below_conduction_band_eV": null}]}, "structure": {"cell": {"a": 7.528, "b": 4.423, "c": 9.309, "beta": 106.76}, "sites": [["Sr", "2e", 0.1894, 0.25, 0.3951], ["Sr", "2e", 0.2263, 0.25, 0.9698], ["Zn", "2e", 0.5143, 0.25, 0.7379], ["Sb", "2e", 0.6901, 0.25, 0.3018], ["P", "2e", 0.8259, 0.25, 0.8234]], "relaxed_in": "r²SCAN+rVV10", "starting_structure": "a calculated one from the Alexandria database"}, "ground_state": {"method": "r²SCAN+rVV10", "program": "our DFT code", "energy_above_hull_meV_per_atom": 9, "magnetic_order": "none"}, "notes_on_the_results": {"notes": ["VASP then ran HSE06 on three of the defect's structures and on the perfect cell, with the atoms held. Those are the states that were stable in r²SCAN or might become so, with any other spin that lay lowest in PBEsol but that neither of the two could hold, and the hybrid hasn't tested any other charge. The valence-band top is the perfect cell's highest level, moved by r²SCAN's step from its k-point to the true top, and the gap of 1.0 eV is HSE06's by our DFT code. These values leave out spin–orbit coupling, which narrows the ground state's gap by 0.03 eV.", "A carrier is widely spread in the hybrid. In so small a cell its exchange with itself and the size correction then make its level too deep, so that isn't settled.", "As the Fermi level rises through the gap, the defect's charge goes from +1 to 0. (+1/0) isn't settled, and came out 0.77 eV above the valence-band top and 0.22 eV below the conduction-band bottom. No negative state was found to be stable in the gap (though −1 misses by under 0.01 eV).", "Counting from the valence-band top, the study from r²SCAN+rVV10's energies, in the same gap, has (+1/0) at 0.80 eV.", "At a charge of +1, it has 3 P at 2.79 to 2.92 Å, 1 Zn at 3.53 Å and 2 Sb at 3.55 Å, where Sr had 3 P at 2.93 to 3.03 Å, 1 Zn at 3.47 Å and 2 Sb at 3.55 Å. At a charge of 0, with one unpaired electron, it has 3 P at 2.80 to 2.93 Å, 1 Zn at 3.47 Å and 2 Sb at 3.54 to 3.56 Å, where Sr had 3 P at 2.93 to 3.03 Å, 1 Zn at 3.47 Å and 2 Sb at 3.55 Å.", "At a charge of 0 a carrier has a wide orbital, which in so small a cell gains up to 0.09 eV too much by exchange with itself, so it may be bound that much less.", "Where La has a partly filled d or f shell, its levels are less sure, since its structures and spins come from semilocal functionals, and a hybrid too can misplace such a shell. At a charge of −1 the extra electrons spread widely from each of the search's usual starting structures that settled in PBEsol, whose conduction band lies too low. So four distorted starting structures were relaxed again at a k-point where that band lies 0.32 eV higher. None gave a settled structure with those electrons localised in the gap. A DX centre isn't ruled out."], "on_the_method": {"known_error": "Twenty donors' levels were 0.13 eV from measured ones on average, but the eight deeper than 0.1 eV were 0.3 off and the worst 1.2."}}, "run_times": {"this_property": ["Our DFT code, r²SCAN single point, 2 runs (10 atoms): 16 s (36 k-points) and 20 s (140 k-points) on 4 vCPUs (AMD EPYC).", "Our DFT code, r²SCAN single point with band energies (10 atoms, 72 k-points, bands at 134 k-points): 14 s on 16 vCPUs (AMD EPYC).", "Our DFT code, r²SCAN single point with band energies, 2 runs (10 atoms, 72 k-points): 12 s (bands at 16 k-points) and 14 s (bands at 15 k-points) on 4 vCPUs (AMD EPYC).", "Our DFT code, HSE06 single point with band energies (10 atoms, 48 k-points, bands at 1 k-point): 1.7 min on 16 vCPUs (Intel Xeon).", "Our DFT code, r²SCAN single point with band energies (10 atoms, 72 k-points, bands at 4 k-points): 16 s on 4 vCPUs (Intel Xeon).", "Our DFT code, r²SCAN DFPT Γ-point phonons, permittivity and Born charges with their ground state (10 atoms, 72 k-points, 216-point k-mesh for the density and further k-points of its own for the field's response): 2.6 min on 16 vCPUs (Intel Xeon).", "pydefect, finite-size charge corrections, 13 runs: 1 to 2 s each on 4 vCPUs, summing to 24 s.", "Its runs, timed or not, include those on the perfect crystal, and the semilocal search for the defect's structures."]}}